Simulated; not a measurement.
{"formula": "PtAsS4", "space_group": "C2/m", "property": "optical response and colour of a metal", "method": {"name": "r²SCAN+rVV10", "program": "dft", "known_error": "In our tests on 21 metals, its reflectance near 633 nm missed the measured one by 4 percentage points in the median, but by 19 to 28 in copper, TiN and AuAl₂, and in an earlier test by 38 in VN."}, "notes": ["The spectrum is that of independent particles, without local fields or spin–orbit coupling. The free electrons' damping isn't calculated, but taken as 0.1 eV. The transitions between bands are smeared by 0.1 eV, and their lifetimes, which would smooth peaks and dips, are left out.", "A reflectance is a flat surface's at normal incidence, and the colour is that of its mirror reflection in daylight. They and ε are means over polarisations. The film is free-standing and has that mean ε, and the sunlight is AM1.5G. The sphere is far smaller than the wavelength, and a value for a range is a mean over photon energy. The dip is the lowest clear local minimum from 390 to 750 nm, and its place is only rough.", "Local fields would change ε most for light polarised perpendicular to its layers.", "The lowest plasmon is taken as the first energy at which ε₁ rises through zero with an ε₂ under 2, or under 5 if that zero is sharp. The strongest peak of energy loss can lie far higher. Over 8 eV ε₁ often grazes zero, so the plasmon can be many eV wide, and another zero could have counted. Its energy hasn't been tested against measurement."], "structure": {"cell": {"a": 11.576, "b": 3.465, "c": 6.03, "beta": 99.13}, "sites": [["Pt", "2a", 0, 0, 0], ["As", "2d", 0, 0.5, 0.5], ["S", "4i", 0.1218, 0, 0.358], ["S", "4i", 0.3831, 0, 0.1207]], "relaxed_in": "r²SCAN+rVV10", "starting_structure": "a calculated one from the Alexandria database"}, "values": {"unscreened_plasma_energy_of_free_electrons_eV": 1.94, "least_unscreened_plasma_energy_over_polarisations_eV": 0.94, "polarisation_of_plasmon_and_onset": "in the direction in which the crystal conducts best", "lowest_plasmon_eV": 21.22, "interband_onset_eV": 0.61, "reflectance_percent": {"450 nm": 42, "550 nm": 37, "633 nm": 30, "650 nm": 30}, "permittivity_at_633_nm": {"ε1": 11, "ε2": 3.4}, "dip_in_reflectance": {"wavelength_nm": 650, "reflectance_percent": 30}, "interband_ε2": {"0.5 eV": 0.12, "0.75 eV": 2.1, "1 eV": 3.5, "1.25 eV": 3.0, "1.5 eV": 5.8, "2 eV": 3.0, "3 eV": 13, "5 eV": 11}, "colour_CIELAB": {"L*": 67, "a*": -4, "b*": -7, "C*": 8}, "sunlight_absorbed_by_an_opaque_piece_percent": 64, "daylight_through_a_10_nm_film_percent": 47, "width_of_hyperbolic_range_eV": 0.31, "absorption_of_a_small_sphere_in_water_um2_per_um3": {"400 to 700 nm": 5.2, "700 to 1350 nm": 2.6}, "mean_interband_ε2_from_800_to_2500_nm": 2.9}, "ground_state": {"method": "r²SCAN+rVV10", "program": "dft", "energy_above_hull_meV_per_atom": 74, "magnetic_order": "none"}, "notes_on_the_results": {"notes": ["The free electrons' plasma energy is 1.94 eV (3.0 along b, 1.2 along c and 0.9 perpendicular to the bc plane). The plasmon is given for light polarised in the direction in which the crystal conducts best. That polarisation's ε₁ first rises through zero at 0.69 eV, but with an ε₂ of 4.8 that is too damped to count as a plasmon. With such a loss a zero counts only if its width is under a fifth of its energy, and this one's width is 0.17 eV, which depends on the assumed damping. The lowest zero that is sharp, or has little loss, is the plasmon at 21.22 eV.", "Up to 8 eV, the mean ε₂ of the transitions between bands has local peaks of 8.3 at 1.7 eV and 19 at 3.4 eV. For light polarised in the direction in which the crystal conducts best, the ε₂ of the transitions between bands first reaches 1 at 0.61 eV. A clear window, in which it stays under 1 just above the plasmon, is looked for only where the plasmon lies under 5 eV.", "At 633 nm, depending on the polarisation, the reflectance runs from 27 to 35%, a contrast of 8 points.", "Between 0.5 and 5 eV, a small sphere of it in water absorbs with its most prominent peak at 0.64 eV, where its cross-section for each volume is 5.0 μm² per μm³ and ε is −3.0 + 4.7i for the polarisation that absorbs most. By 5 eV that cross-section has risen further, to 42. The sphere's plasmon needs ε₁ near −3.5 and a small ε₂.", "From 0.3 eV, the lowest energy that is looked at, to 0.61 eV the crystal is hyperbolic: ε₁ is negative for one polarisation and positive for another, and in both larger in size than ε₂. The loss matters least at 0.41 eV, where ε is −34 + 12i along b and 8.3 + 1.3i at 11° from a. Its upper end is set by the negative ε₁, and just beyond it ε is −4.5 + 4.8i along b."]}, "run_times": {"this_property": ["r²SCAN+rVV10 single point with independent-particle optics (6 atoms, 540 k-points, 270-point k-mesh for the optics, 69 bands, k·p interpolation between the k-points): 38 s on 4 vCPUs (AMD EPYC)."]}}